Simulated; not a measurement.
{"formula": "GdScV2O8", "space_group": "I-4m2", "property": "magnetocrystalline anisotropy and orbital moments", "method": {"name": "r²SCAN with spin–orbit coupling, in the projected form, by second variation, and then self-consistently", "program": "dft", "known_error": "On insulators of Gd and Eu in our tests, the results that passed our checks missed the measured anisotropy by up to 0.4 meV for each such atom. r²SCAN has no unique form for spins that can tilt. On 60 random magnets with small cells, in the DFT code but with older PAW data and coarser k-meshes, the spin–orbit part in its multicollinear form, which we trust less, differed from the projected form's by a median of 21%, and had the other sign for 6."}, "notes": ["These values belong to the calculated collinear order, which may well not be the real one, and another order would have others.", "A half-filled f shell has next to no orbital moment, so its own anisotropy is small. In our tests on gadolinium and on compounds of it and of europium, the results that passed our checks missed the measured anisotropy by up to 0.4 meV for each such atom in insulators, in r²SCAN, and by up to 1.8 in metals, in PBEsol.", "The anisotropy is for 0 K, and includes the dipolar energy. We haven't tested the orbital moments against measurements.", "The remaining notes are on the crystal's structure and ground state.", "In a wide-gap oxide of Ti, V, Nb, Ta, Mo or W, the gap in r²SCAN is typically 0 to 15% below the measured edge of absorption, by our tests.", "r²SCAN can choose the wrong magnetic order, or give one to a crystal that really has none."], "caution": "Some of these results are doubtful; see the notes after them.", "values": {"anisotropy_constant_MJ_per_m3": 0.13, "anisotropy_energy_meV_per_magnetic_atom": 0.12, "easy_axis": "c", "direction_is_clear_of_the_known_error": false, "spin_magnetisation_T": 0.53, "orbital_moments_μB": {"spins along c": {"Gd": 0.015}, "spins along a": {"Gd": 0.013}}}, "structure": {"cell": {"a": 7.018, "c": 6.208}, "sites": [["Gd", "2a", 0, 0, 0], ["Sc", "2c", 0, 0.5, 0.25], ["V", "2b", 0, 0, 0.5], ["V", "2d", 0, 0.5, 0.75], ["O", "8i", 0.1924, 0, 0.6695], ["O", "8i", 0.3192, 0, 0.0678]], "relaxed_in": "r²SCAN", "starting_structure": "a calculated one, made by putting other elements into a structure from the Materials Project or the Crystallography Open Database and relaxing it with the learned potential PET-OMat"}, "ground_state": {"method": "r²SCAN", "program": "dft", "energy_above_hull_meV_per_atom": 26, "magnetic_order": "ferromagnetic", "kind_of_order_is_decided_in_this_method": false}, "notes_on_the_results": {"notes": ["Spin–orbit coupling is added to the collinear state by second variation, and then self-consistently. In r²SCAN the spin moments within atomic spheres are Gd 6.85 μB. Without spin–orbit coupling, and on a rough k-mesh, the gap is about 3.1 eV. With the coupling, the narrowest in the self-consistent runs is 3.14 eV.", "The easy axis comes out as c. Spins at right angles to it, along a, cost 0.124 meV per magnetic atom more, so K = 0.130 MJ/m³. K is less than semilocal functionals can miss by for half-filled f shells, so which direction is easier isn't settled.", "In meV per magnetic atom, the energy along a less that along c is made of +0.128 from spin–orbit coupling in second variation, −0.003 from making it self-consistent and −0.001 from the dipolar fields between the atoms (without a sample's shape). Half the change in each element's spin–orbit energy is Gd +0.106, Sc +0.000, V +0.002, O −0.001. That splits what two elements cause together equally between them, and would add up to the first part if second order were exact.", "Orbital moments are means over a site's atoms, projected on orthogonalised (Löwdin) atomic orbitals, in second variation, and positive where parallel to the atom's spin.", "The anisotropy field 2|K|/M would be 0.61 T and the hardness 0.76, but no field, magnetic hardness or energy product is given as a value, since K's sign isn't settled.", "The dipolar part is summed over the spin density of the run without spin–orbit coupling. It leaves out each atom's field on itself, taking an atom to be all the points that lie nearest to it. With touching spheres as the atoms, it would be +0.002 meV per magnetic atom, in place of −0.001.", "In its projected form, r²SCAN sees the spin density only along the direction that is being tested, so a tilt of the spins away from that direction has no exchange field.", "The finest k-mesh has 512 points, with a smearing of 0.05 eV. The directions are compared by their free energies at that smearing. The PAW data and the cutoff, of 594 eV, are the defaults of the DFT code.", "The remaining notes are on the crystal's structure and ground state.", "The magnetic order is undecided, since the lowest states are too close to rank with confidence."]}, "run_times": {"this_property": ["r²SCAN single point (12 atoms, 4×4×4 k-mesh, spin-polarised): 14 s on 8 vCPUs (Intel Xeon).", "NumPy and SciPy, dipolar sum over the spin density: 7 s on 8 vCPUs (Intel Xeon).", "r²SCAN single point with force-theorem magnetic anisotropy, continued from the converged state (12 atoms, 4×4×4 k-mesh, 8×8×8 k-mesh for the non-self-consistent bands, spin-polarised): 97 s on 8 vCPUs (Intel Xeon).", "r²SCAN+SOC single point, 2 runs (12 atoms, 8×8×8 k-mesh, non-collinear): 2.4 to 3.8 min each on 8 vCPUs (Intel Xeon).", "Together these used 65 vCPU-minutes."]}}